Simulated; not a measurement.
{"formula": "NbCuIn2", "space_group": "P4/mmm", "property": "electric field gradients and quadrupole couplings", "method": {"name": "r²SCAN", "program": "dft", "known_error": "In our tests on 74 crystals, 83 quadrupole couplings of various elements lay typically 10% from the measured ones, and within 25% four times in five, though small ones can be far off."}, "notes": ["The gradients are for atoms at rest. Vzz is the tensor's principal value of largest size. A coupling is the size of eQVzz/h, for the isotope's tabulated quadrupole moment Q (Stone, IAEA, INDC(NDS)-0833, 2021).", "Spin–orbit coupling is left out, which can move the gradients at and beside In. In our tests it moved some heavy elements' by next to nothing, and Bi's in Bi₂Se₃ by over half."], "caution": "Some of these results are doubtful; see the notes after them.", "values": {"sites": {"Nb": {"Vzz_1e21_V_per_m2": 1.0, "asymmetry": 0.0, "isotope": "93Nb", "quadrupole_coupling_size_MHz": 7.73, "highest_NQR_line_MHz": 1.29}, "Cu": {"Vzz_1e21_V_per_m2": 3.65, "asymmetry": 0.0, "Vzz_axis": "along c", "isotope": "63Cu", "quadrupole_coupling_size_MHz": 19.4, "highest_NQR_line_MHz": 9.7}, "In": {"Vzz_1e21_V_per_m2": 15.0, "asymmetry": 0.35, "isotope": "115In", "quadrupole_coupling_size_MHz": 281, "highest_NQR_line_MHz": 46.3}}}, "structure": {"cell": {"a": 4.233, "c": 4.014}, "sites": [["Nb", "1a", 0, 0, 0], ["Cu", "1c", 0.5, 0.5, 0], ["In", "2e", 0, 0.5, 0.5]], "relaxed_in": "r²SCAN", "starting_structure": "a calculated one from the Alexandria database"}, "ground_state": {"method": "r²SCAN", "program": "dft", "energy_above_hull_meV_per_atom": 73, "magnetic_order": "none"}, "notes_on_the_results": {"notes": ["By Löwdin's projections, Cu's d orbitals hold 9.74 electrons, and dxy + dx²−y² − (dxz + dyz)/2 − dz² is −0.03, with z along the axis of Vzz. These counts move charge from anions to cations, so they compare only between sites with like neighbours, and to about 0.03 electron. A positive imbalance makes Vzz more positive, but uneven p orbitals, which aren't counted, often outweigh it.", "At Nb and In, a coarser mesh of k-points may change the gradient by up to a quarter, or by 0.04 × 10²¹ V/m² where it is small."]}, "run_times": {"this_property": ["r²SCAN single point with electric field gradients (4 atoms, 13,718 k-points): 24 s on 16 vCPUs (Intel Xeon).", "r²SCAN single point with electric field gradients (4 atoms, 5,488 k-points): 26 s on 4 vCPUs (AMD EPYC).", "r²SCAN single point (4 atoms, 2,816 k-points): 18 s on 4 vCPUs (AMD EPYC).", "Together these used 9.3 vCPU-minutes."]}}